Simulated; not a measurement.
{"subject": "Diffusion of one Mn adatom on bare monoclinic HfO₂(-111)", "series": ["Adatoms on bare monoclinic HfO₂(-111), in which the adatom changes", "Mn adatoms on bare faces of compounds and semiconductors, in which the substrate changes"], "substrate": "The cell has Hf₃₆O₇₂ and one adatom, in 11.87 × 12.09 Å at 114°, and is 24.3 Å high. The slab was cut from the bulk crystal, with 3 trilayers, of which the lowest is held. Its back is bare. Its lattice constants are r²SCAN+rVV10's. The clean slab was relaxed in each semilocal method, also from one random shake, which found nothing lower by over 0.02 eV.", "method": {"r²SCAN+rVV10": "Plane-wave PAW in the DFT code, with a cutoff of 570 eV (the middle of a smooth one), 2 × 2 k-points centred on Γ, Gaussian smearing of 0.01 eV extrapolated to zero, and a dipole correction. Spin is collinear, with a free moment. Each site and saddle is converged to 0.03 eV/Å on DFT's own forces, and each saddle's DFT curvature along its path is negative or nearly zero, unless a doubt says otherwise. Forces had an SCF tolerance of 1e-6 eV an atom, which is looser than the default. Each energy had the default, and the program's search for lower electronic states.", "rev-vdW-DF2": "Converged in the same way in the same cell, with a cutoff of 510 eV. Its points began at r²SCAN+rVV10's, and it had no search of its own for other sites or paths.", "PBEsol": "Converged in the same way in the same cell, with a cutoff of 510 eV. Its points began at r²SCAN+rVV10's, and it had no search of its own for other sites or paths.", "HSE06+D3(BJ)": "Single points on r²SCAN+rVV10's structures, at 510 eV, with the search for lower electronic states. D3 has its published weights, under which its coefficients can jump along a path, so the barriers are HSE06's without it. Only each route's highest saddle was repeated.", "search": "The learned potential PET-OMat-S v1.0.0, corrected to this case's 267 r²SCAN+rVV10 points, proposed the structures. From 31 unlike places it found 13 sites and traced 36 paths between sites. Exchange with the surface's atoms isn't covered. Every energy here is DFT's, but which sites a saddle joins, and the stability of each point in other directions, rest on that corrected potential. One more round let routes stop at minima beneath the surface that lie above the lowest site, and gave no clearly lower route on the corrected potential.", "left_out": "The energies have no zero-point or thermal part, and no spin–orbit coupling. The cell is neutral, and the surface has no defects but those named."}, "known_errors": ["Against 87 measured barriers on flat faces, mostly of metals, r²SCAN+rVV10's median error is 26% (0.08 eV), more often too high than too low, which misses our mark of 20%. Between cases that share an adatom or a substrate and differ by over 0.1 eV, it has the right order in 169 of 186 pairs, with a mean error of 47% of the mean difference. The measurements have errors too, and those of different laboratories sometimes differ severalfold. Only 9 of them aren't on metals (Ge(001), Si(001), TiO2(110), graphene), and there the median error is 31% (0.09 eV), or 26% in PBEsol.", "Against 26 measured adsorption energies of metal atoms, nearly all on metals, r²SCAN+rVV10's median error is 26% (0.53 eV; always guessing the measured median gives 15%), and it binds too strongly in 21. That misses our mark of 10%.", "A harder search from other starts, begun on another potential, was made for 19 random cases of this sort (4 slower ones, on the less symmetric faces above all, had not ended, and may do worse). It changed 1 of 18 barriers by over 0.03 eV (+0.12 eV), and 3 more had a value in only one of the searches. Rearranged structures are only met by chance, and it met one over 0.1 eV below the usual search's lowest in 4 of those cases. In one its lowest site was 0.1 eV (3%) lower.", "Thicker or wider slabs of this sort weren't tried with an adatom."], "meanings": "An adsorption energy is from the clean slab and the free atom, and is negative where the atom binds. A barrier for hopping is the highest saddle on the lowest route that was found from the adatom's lowest site to a copy of it, less that site's energy. A structure counts as rearranged, and not as a site, if an atom of the slab has left its place, or if the adatom lies over 2 Å below where it would touch the slab from above (by covalent radii).", "doubts": ["Some of these results are doubtful; see the notes after them."], "energies_eV": {"barrier for hopping, in the easiest direction": {"r²SCAN+rVV10": 1.0, "rev-vdW-DF2": 0.871, "PBEsol": 1.073, "HSE06": 0.963}, "barrier for hopping, in any other direction": {"r²SCAN+rVV10": 1.166, "rev-vdW-DF2": 1.004, "PBEsol": 1.191, "HSE06": 1.114}, "adsorption energy": {"r²SCAN+rVV10": -1.853, "rev-vdW-DF2": -1.572, "PBEsol": -1.917, "HSE06+D3(BJ)": -1.564}}, "agreement_between_methods": ["The barrier for hopping spans 0.202 eV among these 4 methods, or 21% of their mean size.", "The adsorption energy spans 0.353 eV among these 4 methods, or 20% of their mean size.", "They agree on the sign of each energy that more than one of them gives."], "rates_per_second": {"about": "At 25, 100, 250 and 400 °C, for crossing one copy of that saddle from the site that its barrier counts from, by transition-state theory with no tunnelling or recrossing. Every method takes r²SCAN+rVV10's prefactors, which treat the adatom alone, on a held slab, as a quantum harmonic oscillator. The prefactors haven't been checked against measurements, and an error of 0.1 eV in a barrier changes a rate 49-fold at 25 °C and 5.6-fold at 400 °C.", "hopping, in the easiest direction": {"prefactor": "1.4e13, 1.3e13, 1.3e13, 1.3e13 (from vibrations of 4.1, 4.6 and 6.3 THz at the site, and 2.2 and 4.2 THz across the saddle)", "r²SCAN+rVV10": "1.7e-4, 4.2e-1, 3.0e3, 4.2e5", "rev-vdW-DF2": "2.6e-2, 2.3e1, 5.3e4, 3.9e6", "PBEsol": "9.9e-6, 4.3e-2, 6.0e2, 1.2e5", "HSE06": "7.2e-4, 1.3e0, 6.9e3, 8.0e5", "fastest_over_slowest": "2.6e3, 5.3e2, 88, 33"}, "hopping, in any other direction": {"prefactor": "1.4e13, 1.3e13, 1.3e13, 1.3e13 (assumed to be that for hopping in the easiest direction, so these rates may be tenfold off or more)", "r²SCAN+rVV10": "2.7e-7, 2.4e-3, 7.7e1, 2.4e4", "rev-vdW-DF2": "1.5e-4, 3.7e-1, 2.8e3, 3.9e5", "PBEsol": "1.0e-7, 1.1e-3, 4.4e1, 1.6e4", "HSE06": "2.0e-6, 1.2e-2, 2.4e2, 5.9e4", "fastest_over_slowest": "1.4e3, 3.4e2, 63, 25"}}, "routes_in_r²SCAN+rVV10": {"barrier for hopping, in the easiest direction": "On the corrected potential the route has 5 moves, of 0.9, 0.6, 2.9, 2.5 and 1.9 Å, and advances by (6.3, 3.7) Å.", "barrier for hopping, in any other direction": "On the corrected potential the route has 9 moves, of 0.8, 0.8, 0.9, 1.1, 1.7, 2.1, 3.4, 0.6 and 0.9 Å, and advances by (5.6, -3.7) Å."}, "sites_and_saddles_in_r²SCAN+rVV10": {"lowest site": {"nearest_neighbours_A": "1 O at 2.05, 1 O at 2.12, 1 Hf at 2.85, 1 O at 2.99, 1 Hf at 3.06", "height_over_the_clean_slab's_outermost_atom_A": 0.93, "most_displaced_atom_of_the_slab": "O, by 1.04 Å, with its neighbours 1 Mn at 2.05, 1 Hf at 2.05, 1 Hf at 2.12 Å", "adatom's_Bader_charge_e": 0.45, "adatom's_Hirshfeld_moment_muB": 4.87, "cell's_moment_muB": 5.0, "highest_filled_and_lowest_empty_level_at_the_sampled_k_points_from_the_vacuum_eV": {"r²SCAN+rVV10": [-4.3, -2.51], "HSE06+D3(BJ)": [-4.38, -2.01]}, "atoms_around_the_adatom_A": "Mn 0.00 0.00 0.00; O -1.37 1.19 -0.95; O 1.47 1.23 -0.92; Hf -0.35 -1.97 -2.03; O 1.61 -1.17 -2.22; Hf 0.10 2.42 -1.88; Hf 2.72 0.54 -2.40; O -2.30 -1.13 -2.71; Hf -2.91 0.87 -2.26; O 1.10 1.56 -3.42; O -1.63 -3.41 -1.35; O 0.89 -3.56 -1.85"}, "saddle of the hop in the easiest direction": {"energy_over_the_lowest_site_eV": 1.0, "nearest_neighbours_A": "1 O at 2.34, 1 Hf at 2.86, 1 O at 2.88, 1 O at 3.23, 1 O at 3.33, 1 Hf at 3.43", "height_over_the_clean_slab's_outermost_atom_A": 1.19, "most_displaced_atom_of_the_slab": "O, by 0.29 Å", "adatom's_Bader_charge_e": 0.31, "adatom's_Hirshfeld_moment_muB": 5.07, "cell's_moment_muB": 5.0, "highest_filled_and_lowest_empty_level_at_the_sampled_k_points_from_the_vacuum_eV": {"r²SCAN+rVV10": [-4.44, -2.66], "HSE06+D3(BJ)": [-4.67, -2.15]}, "adatom's_rough_share_of_the_motion_along_the_path": 0.93, "atoms_around_the_adatom_A": "Mn 0.00 0.00 0.00; O 1.52 0.71 -1.64; Hf -0.42 1.21 -2.56; O -1.97 -1.75 -1.18; O 0.06 -0.78 -3.14; O 0.89 -2.77 -1.62; Hf 2.12 -1.27 -2.37; O -2.39 0.66 -2.41; Hf -0.96 -2.69 -2.63; O -1.53 2.99 -2.31"}, "saddle of the hop in another direction": {"energy_over_the_lowest_site_eV": 1.166, "nearest_neighbours_A": "1 O at 2.07, 1 O at 3.12, 1 Hf at 3.16, 1 O at 3.19, 1 Hf at 3.22, 1 O at 3.36, 1 Hf at 3.38", "height_over_the_clean_slab's_outermost_atom_A": 1.27, "most_displaced_atom_of_the_slab": "O, by 0.23 Å", "adatom's_Bader_charge_e": 0.23, "adatom's_Hirshfeld_moment_muB": 5.02, "cell's_moment_muB": 5.0, "highest_filled_and_lowest_empty_level_at_the_sampled_k_points_from_the_vacuum_eV": {"r²SCAN+rVV10": [-4.35, -3.38], "HSE06+D3(BJ)": [-4.49, -2.82]}, "adatom's_rough_share_of_the_motion_along_the_path": 0.21, "atoms_around_the_adatom_A": "Mn 0.00 0.00 0.00; O -0.18 -0.31 -2.03; O -0.02 -2.85 -1.26; Hf -1.47 1.50 -2.36; O -2.64 -0.15 -1.77; Hf 1.72 0.24 -2.72; O 0.53 2.02 -2.64; Hf -1.56 -2.03 -2.20; O 3.59 -0.19 -1.86"}, "other site 1": {"energy_over_the_lowest_site_eV": 0.564, "nearest_neighbours_A": "1 O at 2.12, 1 O at 2.21, 1 Hf at 2.83", "height_over_the_clean_slab's_outermost_atom_A": 1.15, "most_displaced_atom_of_the_slab": "O, by 0.52 Å", "adatom's_Bader_charge_e": 0.36, "adatom's_Hirshfeld_moment_muB": 5.12, "cell's_moment_muB": 5.0, "highest_filled_and_lowest_empty_level_at_the_sampled_k_points_from_the_vacuum_eV": {"r²SCAN+rVV10": [-4.2, -2.64]}, "atoms_around_the_adatom_A": "Mn 0.00 0.00 0.00; O -1.30 1.24 -1.14; O 1.52 0.58 -1.50; Hf -0.25 0.53 -2.76; O -1.59 -1.02 -2.79; Hf 2.72 -1.43 -2.00; O 0.92 -1.25 -3.32; Hf -0.34 -2.79 -2.51; O 0.74 2.47 -3.12; O 1.62 -3.31 -1.78; Hf 2.77 2.06 -2.32; Hf -2.86 2.25 -2.05"}}, "clean_surface": {"band_edges_on_a_Γ_centred_2x2_mesh_from_the_vacuum_eV": {"r²SCAN+rVV10": [-6.84, -2.36], "HSE06+D3(BJ)": [-7.53, -1.91]}, "the_same_at_the_k_points_of_the_adatom's_runs,_which_can_miss_the_edges": {"r²SCAN+rVV10": [-6.84, -2.36], "HSE06+D3(BJ)": [-7.53, -1.91]}}, "free_atom": {"moment_muB": {"r²SCAN+rVV10": 5.0, "rev-vdW-DF2": 5.0, "PBEsol": 5.0, "HSE06+D3(BJ)": 5.0}}, "notes_on_the_results": {"doubts": ["The search in r²SCAN+rVV10 ended with a site or path that DFT hadn't converged and that might change a barrier.", "In r²SCAN+rVV10 the routes are those of an earlier round of the search. The last round's corrected potential lost one of them, or put its site or top at a point that DFT hadn't converged, within 0.1 eV."]}, "run_times": ["r²SCAN+rVV10 relaxation of a clean slab (108 atoms): 314 s on 16 vCPUs (AMD EPYC).", "search for sites and paths on the learned potential PET-OMat-S v1.0.0 (109 atoms): 1,220 s on 16 vCPUs (AMD EPYC).", "r²SCAN+rVV10 single points that steer the search in the DFT code, 48 runs (109 atoms): 283 to 2,183 s each on 16 vCPUs (AMD EPYC, AMD EPYC 9755, Intel Xeon, Intel Xeon 6975P-C, Intel Xeon Platinum 8259CL, Intel Xeon Platinum 8375C, Intel Xeon Platinum 8488C).", "search for sites and paths on the learned potential PET-OMat-S v1.0.0, corrected to the DFT points so far, 13 runs (109 atoms): 2,198 to 9,801 s each on 16 vCPUs (AMD EPYC, Intel Xeon).", "r²SCAN+rVV10 points that settle a minimum, and its search for lower states, in the DFT code, 4 runs (109 atoms): 1,433 to 3,112 s each on 16 vCPUs (AMD EPYC, Intel Xeon 6975P-C).", "r²SCAN+rVV10 points that settle a saddle, and its search for lower states, in the DFT code, 20 runs (109 atoms): 716 to 11,595 s each on 16 vCPUs (AMD EPYC, AMD EPYC 9755, Intel Xeon 6975P-C, Intel Xeon Platinum 8259CL, Intel Xeon Platinum 8375C).", "convergence of a site or saddle in the DFT code, with no result as it passed its time limit: 25,204 s on 16 vCPUs (Intel Xeon).", "r²SCAN+rVV10 points that settle a saddle, and its search for lower states, in the DFT code (109 atoms): 7,755 s on 32 vCPUs (AMD EPYC).", "r²SCAN+rVV10 single point of a clean slab, with the search for lower states, in the DFT code (108 atoms): 227 s on 16 vCPUs (AMD EPYC).", "r²SCAN+rVV10 states of a free atom in the DFT code (1 atoms): 38 s on 8 vCPUs (AMD EPYC).", "r²SCAN+rVV10 single point of a clean slab, for its band edges, in the DFT code (108 atoms): 9 s on one H200.", "r²SCAN+rVV10 single points for the adatom's vibrations in the DFT code, 2 runs (109 atoms): 880 to 1,100 s each on 16 vCPUs (Intel Xeon 6975P-C).", "rev-vdW-DF2 relaxation of a clean slab, 2 runs (108 atoms): 100 to 185 s each on 16 vCPUs (AMD EPYC, Intel Xeon 6975P-C).", "rev-vdW-DF2 single point of a clean slab, with the search for lower states, in the DFT code (108 atoms): 292 s on 16 vCPUs (Intel Xeon).", "rev-vdW-DF2 states of a free atom in the DFT code (1 atoms): 78 s on 8 vCPUs (Intel Xeon).", "rev-vdW-DF2 points that settle a minimum, and its search for lower states, in the DFT code (109 atoms): 539 s on 16 vCPUs (Intel Xeon 6975P-C).", "rev-vdW-DF2 points that settle a saddle, and its search for lower states, in the DFT code, 2 runs (109 atoms): 1,214 to 1,899 s each on 16 vCPUs (AMD EPYC 9755).", "PBEsol relaxation of a clean slab, 2 runs (108 atoms): 100 to 491 s each on 16 vCPUs (Intel Xeon, Intel Xeon 6975P-C).", "PBEsol single point of a clean slab, with the search for lower states, in the DFT code (108 atoms): 836 s on 16 vCPUs (Intel Xeon).", "PBEsol states of a free atom in the DFT code (1 atoms): 24 s on 8 vCPUs (Intel Xeon).", "PBEsol points that settle a minimum, and its search for lower states, in the DFT code (109 atoms): 800 s on 16 vCPUs (AMD EPYC 9755).", "PBEsol points that settle a saddle, and its search for lower states, in the DFT code, 2 runs (109 atoms): 967 to 1,226 s each on 16 vCPUs (AMD EPYC 9755, Intel Xeon 6975P-C).", "HSE06+D3(BJ) single point of a clean slab, with the search for lower states, in the DFT code (108 atoms): 1,748 s on 32 vCPUs (AMD EPYC).", "HSE06+D3(BJ) states of a free atom in the DFT code (1 atoms): 58 s on 8 vCPUs (Intel Xeon).", "HSE06+D3(BJ) single point of a clean slab, for its band edges, in the DFT code (108 atoms): 179 s on 32 vCPUs (AMD EPYC).", "HSE06+D3(BJ) single points, with the search for lower states, in the DFT code (109 atoms): 305 s on one H100."]}